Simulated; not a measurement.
{"material": "amorphous Zr₆₁W₃₉", "nominal_atomic_percent": {"W": 39.0, "Zr": 61.0}, "how_its_cells_were_made": "The learned potential PET-MAD-S 1.6 cooled 6 melts of about 100 atoms (starting temperature 2400 to 2800 K) at 19 to 59 K/ps, with its pressure corrected to DFT's, to 45% of their starting temperature, and then to 300 K in a few ps. VASP, in r²SCAN at one k-point, without spin, then relaxed each glass's atoms and volume at 0 K. So fast a quench leaves more disorder than a real glass has, and the composition may really crystallise or unmix.", "cells": 6, "density": {"method": "The volume that VASP's r²SCAN gave after the learned potential's quench.", "known_error": "Against 31 measured amorphous metals it was 3% high on average, and its root-mean-square error in a change was 9%.", "g_per_cm3": 10.3}, "resistivity": {"method": "Calculated by the Kubo–Greenwood formula, in r²SCAN without spin, by our plane-wave PAW DFT code, at 500 eV on a shifted 3×3×3 mesh. The formula's delta function is broadened to a half-width of 0.1 eV at 1/e of its height. The cells' conductivities are averaged over the axes and then over the cells. The structure is VASP's relaxed one, with no thermal motion, so the temperature enters only by the Fermi function. Spin–orbit coupling, localisation beyond the cell, and a real sample's impurities, voids and surfaces are left out.", "known_error": "It narrowly missed our bar on 93 measured amorphous metals with under 40% of Mn, Fe and Co. It was about 10% low on average, and the root-mean-square error of the logarithm was 26% (32% among films), against 53% for one constant. By a split made afterwards, the 71 that are based on transition metals give 21% against 28%, with 83% of clearly different pairs in the right order, where our bar is 85%. All ten that measure over 300 µΩ cm came out at 0.4 to 0.7 of that. Only one of the 93 held nitrogen, and none was a boride or phosphide of an early transition metal.", "numerical_tests": "In tests on other cells, a 4×4×4 mesh moved seven resistivities by −2 to +7%. In PBEsol, 200 atoms moved three glasses' by about 1%, and raised a better conductor's by 19%. Our own sum on VASP's matrix elements agreed within 3% in three cells, in r²SCAN and PBEsol.", "cautions": ["Some of these results are doubtful; see the notes after them."], "at_300_k_microohm_cm": 148.0, "its_standard_error_over_the_cells": 2.0, "by_cell_microohm_cm": {"1": 138.0, "2": 148.0, "3": 153.0, "4": 154.0, "5": 148.0, "6": 146.0}, "at_other_broadenings_microohm_cm": {"0.05 eV": 153.0, "0.2 eV": 143.0, "0.4 eV": 138.0}, "notes_on_the_results": {"cautions": ["In cell 3, Bragg reflections are stronger than in most of our glasses, and such partial order can lower the resistivity.", "In cells 2, 3, 4 and 6, the program found no broadening at which the conductivity is level at 300 K.", "Among the checked alloys that were calculated at 100 to 200 µΩ cm, one constant did as well as this method (22%), so a small difference from another such alloy may not be real."]}}, "thermal_conductivity": {"method": "The electrons' part is from the same Kubo–Greenwood sums, in r²SCAN without spin, by our plane-wave PAW DFT code. The vibrations' part is by the harmonic theory of Allen and Feldman, in r²SCAN without spin, by our plane-wave PAW DFT code. That relaxed the atoms of cells 1 and 2 again, and found the force constants by perturbation theory, at 500 eV and Γ with the levels smeared by 0.2 eV. They were interpolated to 4×4×4 wavevectors, and the theory's delta function was given a standard deviation of 0.44 meV. The structure is frozen at every temperature. Anharmonicity and the long free paths of sound waves are left out.", "known_error": "It failed our check on 17 totals from laboratories, with a root-mean-square error of the logarithm of 44%, against 42% for a guess from one resistivity for all. Without one paper's three Fe–Sn films, whose values are indirect, those are 27 and 39%. By a split made afterwards, the seven non-magnetic ones, all bulk glasses of Zr or Pd, give 9 and 15%, but are too few to judge by. The electrons' part has the resistivity's error. In five non-magnetic glasses the vibrations' part was 0.4 to 0.8 of what the measured total leaves after the Wiedemann–Franz law. Only room temperature was compared.", "total_at_300_k_w_per_m_k": 5.55, "electrons_part_at_300_k_w_per_m_k": 5.01, "their_lorenz_number_v2_per_k2": 2.47e-08, "vibrations_part_at_300_k_w_per_m_k": 0.54, "total_by_temperature_w_per_m_k": {"100 K": 2.1, "150 K": 2.98, "200 K": 3.84, "250 K": 4.69, "300 K": 5.55, "400 K": 7.28, "500 K": 9.03, "600 K": 10.8}}, "thermopower": {"method": "The same Kubo–Greenwood sums, in r²SCAN without spin, by our plane-wave PAW DFT code.", "known_error": "It isn't converged in the mesh or the broadening, and halving or doubling that flipped its sign in about a third of 270 alloys. In three papers' nine glasses, eight of them based on Ca or Ga, its sign was right, and its root-mean-square error was 4 µV/K, against 6 for guessing zero. It didn't follow their changes with composition.", "at_300_k_microvolt_per_k": 4.1, "its_standard_error_over_the_cells": 0.9, "at_other_broadenings_microvolt_per_k": {"0.05 eV": 3.0, "0.2 eV": 3.6}}, "density_of_states": {"method": "Our sums over the same levels, in r²SCAN without spin, by our plane-wave PAW DFT code, each broadened by exp(−x²/s²) with s = 0.15 eV, and counting both spins.", "known_error": "It wasn't checked against measurements. A measured Sommerfeld coefficient is larger than the bare one, by the electrons' coupling to vibrations and spins.", "at_the_fermi_level_per_ev_and_atom": 0.96, "bare_sommerfeld_coefficient_mj_per_k2_and_mole_of_atoms": 2.3, "by_depth_below_the_fermi_level_per_ev_and_atom": {"0.5 eV": 1.17, "1 eV": 1.29, "1.5 eV": 1.31, "2 eV": 1.19, "2.5 eV": 0.9, "3 eV": 0.91, "3.5 eV": 0.91, "4 eV": 0.54, "4.5 eV": 0.3, "5 eV": 0.18, "5.5 eV": 0.12, "6 eV": 0.09, "6.5 eV": 0.06, "7 eV": 0.04, "7.5 eV": 0.01, "8 eV": 0.0}}, "thermodynamics": {"method": "Our harmonic sums over the modes of cells 1 and 2, in r²SCAN without spin, by our plane-wave PAW DFT code, at constant volume and with no part for electrons or spins.", "known_error": "They weren't checked against measurements. They leave out anharmonicity, expansion, the glass transition and the configurational entropy.", "heat_capacity_j_per_g_k": {"100 K": 0.144, "150 K": 0.169, "200 K": 0.18, "250 K": 0.185, "300 K": 0.189, "400 K": 0.192, "500 K": 0.193, "600 K": 0.194}, "vibrational_entropy_at_300_k_j_per_k_and_mole_of_atoms": 39.3, "zero_point_energy_mev_per_atom": 24.6}, "notes_on_the_results": {"remarks": ["2 of the 6 melts showed Bragg peaks at first, and ended amorphous only when cooled again, faster."]}, "run_times": ["r²SCAN ground state and Kubo–Greenwood sums in our DFT code, 6 runs (100 atoms): 353 to 405 s each on 16 vCPUs (AMD EPYC).", "r²SCAN relaxation, perturbation theory and Allen–Feldman sums in our DFT code, 2 runs (100 atoms): 3,561 to 3,649 s each on 16 vCPUs (AMD EPYC)."]}